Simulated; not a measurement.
{"step": "Al(CH3)3* → Al(CH3)2* + CH3*", "face": "γ-TiAl(110)", "about": "Part of a network of reactions for the thermal atomic layer deposition of TiAl on itself. The slab was cut from the crystal at rev-vdW-DF2's lattice (a = 2.808, c = 4.064 Å), and is 8.4 Å thick, with its lowest 57% of atoms held and Al outermost. Its indices are those of the usual four-atom cell, whose a is √2 times that one. In rev-vdW-DF2 it had the lowest surface energy, by only 1 to 3%, of 8 endings of 5 low-index faces that aren't polar, each in its smallest cell, at chemical potentials midway between those of the film's equilibria with its two neighbouring solids. In rev-vdW-DF2's tests of this slab with Cl, CO and an adatom, a finer k-mesh than the energies' moved an energy of adsorption by up to 0.02 eV (1.3%), a wider cell (where the site was the same) by 0.02 eV (1.4%), and more held layers by 0.09 eV (6.0%), where the percentages are of those energies' mean size. The film is taken to be this form of the crystal, though it may grow in another, or be amorphous. The clean slab has no moment in rev-vdW-DF2, but r²SCAN+rVV10 has a magnetic state that is 5 meV an atom lower, which isn't used.", "method": "Plane-wave PAW DFT in our DFT code. rev-vdW-DF2 made the structures and vibrations, from starts that learned potentials proposed, and r²SCAN+rVV10, optB88-vdW and RPBE are single points on those structures. optB88-vdW is close kin to rev-vdW-DF2, so their agreement shows little, and RPBE has no dispersion, so it binds large fragments too weakly. A star marks what is adsorbed. Each fragment is alone in its cell on a clean face, where a film that grows is crowded and rough. Energies are electronic, with no zero-point energy unless they say so. The slab is Al48Ti36, with its lowest 48 atoms held, in a cell of 1.37 nm² by 25 Å, with a dipole correction. Its k-mesh is 2×2 shifted for structures and 3×3 for energies, which are extrapolated from a Gaussian smearing of 0.2 eV. Each energy had a search for lower electronic states. rev-vdW-DF2's also tested for a magnet, and the other methods have spin only where it found one. Wavenumbers are with the slab held still, so by the reduced mass the stretch of a bond to one of its atoms is too low, by up to about half where that atom is much the lighter. Reactants and products are each at their lowest found, and apart, from runs that aren't among those timed here. For a metal complex that any cycle doses, a whole silane, H2, O2, O3 and N2O, that is only among the forms in which it lands from the gas. Free molecules and solids were relaxed in rev-vdW-DF2 too, in cells and meshes of their own, and each method has one cutoff for them and the slab. Atoms count as bonded within 1.22 times the sum of their covalent radii plus 0.1 Å, and hollows of different stacking aren't told apart.", "search": "The learned potential PET-MAD began 18 scans and 40 guesses with the bonds half made, and refined the lowest, which it also tried at 24 other places. Another learned potential climbed from 32 copies of the lowest tops. DFT tried 2 of the lowest paths, and a lower one may exist. Moves between sites and conformers are taken to be faster than the step. One calculator jumped between all these structures, which is the likely cause of any warning on its trajectory's energy.", "known_errors": ["Against 15 barriers of small molecules on Ru, Rh, Ir and NiAl, derived from measurements (three are those of functionals that match molecular beams, one of them RPBE), the mean absolute error was 0.41 eV (46% of the mean size) in rev-vdW-DF2, 0.50 (55%) in r²SCAN+rVV10, 0.35 (39%) in optB88-vdW and 0.16 (18%) in RPBE. On average rev-vdW-DF2 put the 7 from the gas 0.56 eV (77%) too low, the 5 splittings on the surface 0.29 eV (31%) too low and the 3 recombinations 0.28 eV (22%) too high. In rev-vdW-DF2, 29 differences between them of over 0.2 eV (0.87 on average) were 58% off, and 86% had the right sign. So rev-vdW-DF2 missed our pass mark (0.2 eV and 25%, with differences under 50% off and 85% right in sign). RPBE met it. Trends between faces are barely tested. No measured case had a halogen, a precursor or a large ligand, or was on Mo or a silicide.", "In all 26 whole reactions that were checked against tabulated enthalpies (of metal halides, carbonyls and RuO₄), all four methods put the way from the gaseous precursor to the film too far uphill, by a mean 1.6 to 1.9 eV a molecule (47% to 57% of the mean size). Their spread doesn't show this error, and how it's shared among the steps is unknown.", "A random 162 steps were searched again on PET-MAD alone, about three times as hard and from another seed. In rev-vdW-DF2 its top was over 0.1 eV lower (about 14% of a typical barrier) in 24, and that much higher in 11. Only 10 of the lower ones were converged saddles that lead to the products, and those were at most 0.5 eV lower.", "As a test of the program alone, VASP made r²SCAN+rVV10 single points on the same structures for 1099 steps of smaller fragments without spin. Its barriers differed from our DFT code's by a mean 0.004 eV (0.6% of their mean size), and by at most 0.03."], "outcome": "The top is a saddle that was converged on DFT's forces, with a negative curvature along its mode. DFT relaxations from its two sides gave the structures before and after it. Those could stop at 0.05 eV/Å, so either may be a shelf and no true minimum.", "top_above_the_reactants_eV": {"rev-vdW-DF2": 0.03, "r²SCAN+rVV10": 0.03, "optB88-vdW": 0.02, "RPBE": 0.02, "range": "0.01 eV, of values near zero (0.01 eV without RPBE)"}, "top_above_the_free_molecule_eV": {"rev-vdW-DF2": -0.95, "r²SCAN+rVV10": -1.17, "optB88-vdW": -0.92, "RPBE": -0.12, "range": "1.05 eV, 133% of their mean size (0.25 eV without RPBE)", "signs": "agree"}, "reaction_energy_eV": {"rev-vdW-DF2": 0.12, "r²SCAN+rVV10": 0.27, "optB88-vdW": 0.07, "RPBE": -0.05, "range": "0.32 eV, 251% of their mean size (0.20 eV without RPBE)", "signs": "differ, but only by RPBE's"}, "rates": {"about": "By transition-state theory, at kT/h over the highest in free energy of the top and the two sides, with no tunnelling, diffusion or count of equivalent paths. Where two fragments meet, a constant is per site, and is to be multiplied by both coverages. The adsorbate's atoms vibrate harmonically on a rigid slab, with imaginary modes and those under 50 cm⁻¹ raised to that, which understates the entropy of what is loosely bound.", "°C": [200, 300, 400], "forward": {"rev-vdW-DF2_zero_point_change_to_the_top_eV": 0.01, "rev-vdW-DF2_prefactor_over_the_top_at_300_°C_per_s": "1.3e+12", "log10_rate_constant_per_s": {"rev-vdW-DF2": [11.7, 11.8, 11.8], "r²SCAN+rVV10": [11.7, 11.8, 11.8], "optB88-vdW": [11.8, 11.8, 11.9], "RPBE": [11.8, 11.9, 11.9], "range": [0.1, 0.1, 0.1], "range_without_RPBE": [0.1, 0.0, 0.1]}}, "backward": {"rev-vdW-DF2_zero_point_change_to_the_top_eV": 0.03, "rev-vdW-DF2_prefactor_over_the_top_at_300_°C_per_s": "3.8e+10", "log10_rate_constant_per_s": {"rev-vdW-DF2": [11.3, 11.1, 11.0], "r²SCAN+rVV10": [12.8, 12.4, 12.1], "optB88-vdW": [10.8, 10.7, 10.7], "RPBE": [9.7, 9.8, 9.9], "range": [3.1, 2.6, 2.2], "range_without_RPBE": [2.0, 1.7, 1.4]}}, "from_the_gas": {"about": "Of an ideal gas that is trapped at every collision, and then either leaves or takes this step, on 15 sites a nm².", "collisions_per_site_and_s_at_10_Pa": [9500.0, 8600.0, 8000.0], "log10_chance_per_collision": {"rev-vdW-DF2": [0.0, 0.0, 0.0], "r²SCAN+rVV10": [0.0, 0.0, 0.0], "optB88-vdW": [0.0, 0.0, -0.1], "RPBE": [-5.2, -5.2, -5.3], "range": [5.2, 5.2, 5.3], "range_without_RPBE": [0.0, 0.0, 0.1]}}}, "in_rev-vdW-DF2": {"apart": {"Al(CH3)3*": "Al to 4 Al and 1 Ti; C to 1 Al (×2)", "Al(CH3)2*": "Al to 4 Al and 1 Ti", "CH3*": "C to 1 Al"}, "along_the_path": {"before": {"eV_against_the_top_on_the_structures_mesh": -0.02, "parting_Al1–C6_Å": 2.2, "bonded": "Al to 2 Al and 1 Ti; C to 1 Al (×2)"}, "top": {"eV_against_the_top_on_the_structures_mesh": 0.0, "parting_Al1–C6_Å": 2.45, "bonded": "Al to 3 Al and 1 Ti; C to 1 Al (×2)"}, "after": {"eV_against_the_top_on_the_structures_mesh": -0.06, "parting_Al1–C6_Å": 3.3, "bonded": "Al to 3 Al and 1 Ti; C to 1 Al (×2)"}}, "at_the_top": {"bonds_to_the_slab_Å": {"Al1–Al(s)": [2.59, 2.66, 3.17], "Al1–Ti(s)": [2.81], "C2–Al(s)": [2.23], "C6–Al(s)": [2.11]}, "own_bonds_Å": {"Al1–C2": 2.19, "Al1–C6": 2.45, "Al1–C10": 1.98}, "bader_charge_e": -1.1, "bader_charges_e": {"Al1": 1.26, "C2": -0.87, "C6": -0.8, "C10": -0.7}, "work_function_eV": {"clean": 4.29, "with_it": 4.14}, "d_band_centre_of_the_bonded_atoms_when_clean_eV": 1.13, "largest_move_of_a_slab_atom_Å": 0.25, "wavenumbers_cm-1": "5i 68 95 102 123 139 167 175 195 222 261 294 380 390 536 576 602 608 636 656 667 1180 1185 1198 1376 1382 1390 1392 1397 1410 2907 2908 2912 2962 2967 2980 2984 3001 3004", "structure_Å": "Al1 0.00 0.00 1.55; C2 1.40 1.48 2.35; H3 1.50 0.83 3.24; H4 2.42 1.88 2.24; H5 0.75 2.33 2.61; C6 1.61 -1.66 2.34; H7 0.91 -1.32 3.13; H8 1.56 -2.76 2.44; H9 2.61 -1.33 2.65; C10 -1.30 -0.05 3.04; H11 -0.80 0.03 4.02; H12 -2.02 0.78 2.98; H13 -1.89 -0.98 3.04; Ti(s) -0.33 -0.12 -1.24; Al(s) 1.71 1.34 0.15; Al(s) -2.44 1.27 -0.02; Al(s) 1.69 -1.57 0.24"}}, "notes": ["In rev-vdW-DF2, r²SCAN+rVV10, optB88-vdW the top lies below the reactants or the products, so the barrier is only the rise to the higher of those."], "run_times": ["a search for a fragment's poses with the learned potential PET-MAD (97 atoms): 925 s on 16 vCPUs (Intel Xeon).", "a search for a step's saddles with the learned potential PET-MAD (97 atoms): 1,111 s on 16 vCPUs (Intel Xeon).", "rev-vdW-DF2 search for a saddle and its ends in our DFT code, with the learned potential PET-MAD choosing the steps, 2 runs (97 atoms): 287 to 481 s each on 16 vCPUs (AMD EPYC).", "rev-vdW-DF2 relaxation of a slab in our DFT code (84 atoms): 24 s on 16 vCPUs (AMD EPYC).", "rev-vdW-DF2 single point on a slab in our DFT code, with a search for lower electronic states, 3 runs (84 to 97 atoms): 22 to 351 s each on 16 vCPUs (AMD EPYC).", "r²SCAN+rVV10 single point on a slab in our DFT code, with a search for lower electronic states, 2 runs (84 to 97 atoms): 85 to 135 s each on 16 vCPUs (AMD EPYC).", "optB88-vdW single point on a slab in our DFT code, with a search for lower electronic states, 2 runs (84 to 97 atoms): 35 to 263 s each on 16 vCPUs (AMD EPYC, Intel Xeon).", "RPBE single point on a slab in our DFT code, with a search for lower electronic states, 2 runs (84 to 97 atoms): 26 to 42 s each on 16 vCPUs (AMD EPYC).", "searches for saddles and their ends with a learned potential, and not DFT (97 atoms): 52 s on one shared H100.", "rev-vdW-DF2 force constants of an adsorbate by finite differences in our DFT code, 3 runs (97 atoms): 305 to 1,094 s each on 16 vCPUs (AMD EPYC, Intel Xeon)."]}